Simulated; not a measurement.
{"formula": "Hg3Te2Se", "space_group": "Imm2", "property": "surface energy and work function", "of": {"face": "(0 1 0)", "termination": "Te, with Hg at 0.10 Å beneath it as cut"}, "method": {"name": "r²SCAN+rVV10 on a slab", "program": "dft"}, "notes": ["The cut breaks 6.9 Hg–Te (2.83 Å) bonds per nm², for the two new faces together.", "The slab is bare and stoichiometric. A learned potential (PET-OMat) chose its cut and starting positions, from which r²SCAN+rVV10 relaxed it.", "The values leave out spin–orbit coupling."], "caution": "Some of these results are doubtful; see the notes after them.", "values": {"surface_energy_J_per_m2": null, "work_function_eV": null}, "structure": {"cell": {"a": 4.53, "b": 13.592, "c": 6.381}, "sites": [["Hg", "2a", 0, 0, 0], ["Hg", "4d", 0, 0.3414, 0.0251], ["Te", "4d", 0, 0.166, 0.2644], ["Se", "2b", 0, 0.5, 0.2698]], "relaxed_in": "r²SCAN+rVV10", "starting_structure": "a calculated one from the Alexandria database", "slab": {"atoms": 12, "thickness_A": 13.6, "surface_cell": {"a": 4.53, "b": 6.38, "gamma": 90.0}}}, "ground_state": {"method": "r²SCAN+rVV10", "program": "dft", "energy_above_hull_meV_per_atom": 14, "magnetic_order": "none"}, "notes_on_the_results": {"notes": ["More than 3.5 Å below the face, neighbouring atoms move 0.5 Å against each other as the slab relaxes, so it may no longer be a piece of this crystal. So its figures are unreliable, and none is given as a value.", "The remaining notes are on the crystal's structure and ground state.", "The ground state's bands, in r²SCAN+rVV10, touch or overlap only slightly, and that functional can close a real gap."], "on_the_method": {"known_error": "None applies, since it gives no value."}}, "run_times": {"this_property": ["The learned potential PET-OMat, first guess at the structure, which DFT may not use (6 atoms): 12 s on 4 vCPUs (AMD EPYC).", "The learned potential PET-OMat, screening and relaxations of candidate slabs, 3 runs (at most 112 atoms): from 25 s (1 face) to 6.7 min (14 faces) on 16 vCPUs, summing to 8.4 min.", "r²SCAN+rVV10 relaxation in a fixed cell (12 atoms, 48 k-points, cell with vacuum, 8 steps): 2.2 min on 4 vCPUs (Intel Xeon 6975P-C).", "r²SCAN+rVV10 relaxation in a fixed cell, 4 runs (cell with vacuum): from 2.7 min (36 atoms, 20 k-points, 7 steps) to 6.8 min (60 atoms, 12 k-points, 15 steps) on 16 vCPUs (AMD EPYC), summing to 15 min.", "r²SCAN+rVV10 relaxation in a fixed cell (60 atoms, 12 k-points, cell with vacuum, 6 steps): 10 s on one H100 GPU.", "r²SCAN+rVV10 single point, 2 runs (12 atoms): 68 s (108 k-points, cell with vacuum) and 3.4 min (567 k-points) on 4 vCPUs.", "r²SCAN+rVV10 single point, 7 runs: from 27 s (6 atoms, 1,080 k-points) to 7.2 min (60 atoms, 27 k-points, cell with vacuum) on 16 vCPUs, summing to 20 min.", "r²SCAN+rVV10 single point with band energies (60 atoms, 27 k-points, bands at 10 k-points, cell with vacuum): 10 s on one H100 GPU.", "Together these used 12 vCPU-hours and 20 s of an H100.", "These runs were for 6 cuts of its faces together."]}}